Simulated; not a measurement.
{"formula": "K2BiHCl6", "space_group": "P1", "property": "Bader charges", "method": {"name": "r²SCAN+rVV10, with Bader's analysis of the density", "program": "our DFT code", "known_error": "In our tests on over 100 crystals, our DFT code's and VASP's mean charges of an element differed by 0.01 e in the median, and by about 0.3 e at most, in perchlorates, where our DFT code's match a calculation with all the electrons."}, "notes": ["Sites are numbered by element in the order of the structure's list, and are given only where an element's atoms differ by 0.05 e or more.", "A Bader charge is not an oxidation state: in a salt it's usually smaller, and in an alloy it also counts how the atoms share the space.", "Our own script averages the atoms' charges, and gives any maximum of the density on a bond between two like atoms of a non-metal or metalloid to those atoms.", "The values leave out spin–orbit coupling.", "The remaining notes are on the crystal's structure and ground state.", "Without spin–orbit coupling, the gap in r²SCAN+rVV10 of a compound of Pb, Bi or Po can be far wider than the real one, as it is in PbTe and Bi₂Te₃.", "With spin–orbit coupling a gap in r²SCAN+rVV10 is usually too narrow, so it needn't be nearer the real one than the gap without."], "caution": "The crystal's structure or ground state is in some doubt; see the notes after the results.", "structure": {"cell": {"a": 5.97, "b": 7.681, "c": 7.612, "alpha": 108.35, "beta": 111.81, "gamma": 104.07}, "sites": [["K", "1a", 0, 0, 0], ["K", "1a", 0.1588, 0.6741, 0.4501], ["Bi", "1a", 0.5774, 0.3595, 0.7739], ["H", "1a", 0.7734, 0.1449, 0.4164], ["Cl", "1a", 0.0199, 0.2482, 0.4234], ["Cl", "1a", 0.0543, 0.4033, 0.9564], ["Cl", "1a", 0.4488, 0.0602, 0.8855], ["Cl", "1a", 0.4941, 0.0322, 0.4079], ["Cl", "1a", 0.6856, 0.5912, 0.5868], ["Cl", "1a", 0.6987, 0.6839, 0.102]], "relaxed_in": "r²SCAN+rVV10", "starting_structure": "a calculated one from the Alexandria database"}, "values": {"mean_charges_e": {"K": 0.87, "Bi": 1.73, "H": 0.43, "Cl": -0.65}, "charges_of_unlike_sites_e": {"Cl1": -0.57, "Cl2": -0.63, "Cl3": -0.72, "Cl4": -0.62, "Cl5": -0.71, "Cl6": -0.66}, "mean_basin_volumes_Å3": {"K": 21.4, "Bi": 21.3, "H": 2.6, "Cl": 34.3}}, "ground_state": {"method": "r²SCAN+rVV10", "program": "our DFT code", "energy_above_hull_meV_per_atom": 47, "magnetic_order": "none"}, "notes_on_the_results": {"notes": ["The basins leave out 3% of the cell, where the density is under 0.001 electrons per bohr³.", "The remaining notes are on the crystal's structure and ground state.", "The crystal's relaxation moved far from the starting structure."]}, "run_times": {"this_property": ["Our DFT code, r²SCAN+rVV10 single point with Bader charges (10 atoms, 175 k-points): 10 s on 16 vCPUs (AMD EPYC)."]}}